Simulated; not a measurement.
{"subject": "A step of wet etching: the Sb–O bond of Sb(OH)₂–OSb(OH)₂, attacked in water by HF with H₃O⁺, with 3 further water molecules", "context": "The cluster is a free molecule that stands for one site of the native oxide of a III–V compound of Sb, with no lattice to hold it. The etchant is met in acidified HF. Clusters and etchants are crossed systematically, so this needn't be a workable etch, and one step's rate isn't a film's etch rate.", "cluster_smiles": "[OH][Sb]([OH])[O:2][Sb:1]([OH])[OH]", "etchant_smiles": "[FH:3].[OH3+]", "numbered_atoms": "1 is the centre, 2 leaves it, and 3 or an atom like it attacks. Protons on N, O, S and halogens are free to move, so the names are of the starting forms.", "total_charge": 1, "method": {"search": "A learned potential (OrbMol-v2), with a correction for the solvent that we fitted to DFT, searched at random for the complexes, intermediates and saddles, with protons passing directly or by way of the other molecules. It kept only paths on which the named etchant breaks the named bond, though a water may bind the centre too, and which leave the cluster's other bonds whole. So an attack by another of the molecules, on another bond or on a capping group may be faster. Most of that search ran on a quicker network that we taught to copy the potential, which then refined the lowest. All structures are closed shells, so no path by way of radicals, or of the solid's own electrons and holes, was searched.", "structures_and_vibrations": "B3LYP-D4 in PySCF, in a C-PCM continuum of water with SMD's radii (but at least 2 Å for metals), then converged the lowest candidates, followed each saddle downhill to both its ends by relaxations in short steps, and gave the vibrations, by differences of its forces. Its basis is def2-SVP on H to F, and def2-TZVP on heavier atoms without the main groups' f functions, with diffuse functions on N, chalcogens and halogens. Every structure, vibration and energy here is from DFT or beyond. ", "energies": "Final energies are single points by PySCF, in the def2-TZVPD basis with density fitting, in SMD's continuum of water at 25 °C, with SMD18's radii for Br and I and at least 2 Å for each metal. Elements past Kr have def2's scalar-relativistic core potentials, and there is no other relativity, no spin–orbit coupling and no counterpoise correction. The second continuum is C-PCM, with 1.2 times the van der Waals radii (1.32 Å for H, and at least 2.4 Å for metals) and no surface tensions. The values in a vacuum are on the same structures. There most ions with two or more negative charges don't bind their last electrons, which only the basis holds in. CCSD(T) is a composite estimate of its basis limit in a vacuum, with ωB97M-V's solvation energy added: Hartree–Fock in quadruple zeta, MP2's correlation extrapolated from triple and quadruple zeta (both by PySCF), and Psi4's DLPNO-CCSD(T) less its local MP2 in triple zeta, with its normal cut-offs, but for a tight one on pairs and looser ones on triples. The bases are jun-cc-pV(n+d)Z for H, B to F and Al to Cl, cc-pwCVnZ for the d block, and aug-cc-pwCVnZ less its highest diffuse shell for the heavier p block, with core potentials from Cu on. The d block's outer cores and the heavier p block's d shells are correlated, and other cores are frozen. On 14 small reactions of ours, the local approximation was 0.014 eV (0.6% of their mean size) from canonical CCSD(T) on average, and at most 0.04 eV (3%), and bound every complex a little too weakly.", "charges_and_bond_orders": "Charges, Wiberg's bond orders (both in intrinsic atomic orbitals) and frontier levels are ωB97M-V's in SMD. Atoms are numbered by their lines in that point's own structure, and angles are in degrees.", "free_energies": "A free energy adds to each method's energy the zero-point and thermal terms of a rigid rotor and harmonic oscillator, with Grimme's free-rotor entropy for soft modes, at 1 mol/L. Each state is the lowest arrangement that was found for it, with no symmetry number or entropy of conformers, so values are for one bond. Changes of conformer and of hydrogen bonds, the moves of protons away from an intermediate's centre or within the reactants' and products' complexes, and a metal's uptake of water are all taken to be fast.", "barriers_and_rates": "The barrier is the largest rise in free energy along the path, from the separate reactants, their complex, or any intermediate that is reached before that rise's top. B3LYP-D4, with estimated thermal terms, judges which minima off the path are so reached. But where such a minimum seemed deep enough to raise the barrier, and its way in lay within about 30 kJ/mol of that top, ωB97M-V at 25 °C settles it for all methods. Every method's barrier is along the path that is lowest by ωB97M-V, which needn't be its own lowest. Rates are Eyring's, with no tunnelling or recrossing. The continuum is that of pure water at 25 °C at every temperature, which is a rough stand-in for a hot or concentrated bath, and its own entropy is counted in the energy. Bringing molecules together costs a gas's entropy here, so a barrier from the separate reactants probably grows too fast with temperature, by roughly 15 kJ/mol in 100 K, and these rates give no reliable activation energy."}, "known_errors": "These calculations missed their check against measurements, in every method. On 31 measured rates of molecules in water, ωB97M-V's barriers are 13 kJ/mol (17%) off on average, which is over a hundredfold in rate. It orders 49 of 53 clearly different pairs of molecules' rates rightly, but its differences are about as far off as the measured ones are large. Against 19 etch rates of Si, Ge and their compounds, each taken as one site's barrier, it's 27 kJ/mol (30%) off, and orders only 16 of 21 clear pairs rightly, so it doesn't predict selectivities. Its 22 activation energies are 30 kJ/mol (51%) too low on average. No molecule tested an oxidation, fluoride's attack on Si, or any bond of Si or Ge but Si–O, and nothing tested HfO₂, ZrO₂, a low-k film or any III–V compound but AlN. In our own tests, three new searches in place of the one, with an earlier and less thorough way of following them up, moved 102 barriers by 4 kJ/mol (6%) on average, 13 of them by over 10, and by at most 26. Converging and vibrating the structures again in a triple-zeta basis on every atom moved 21 smaller cases' barriers by 1.2 kJ/mol (1.4%) on average, and by at most 4. The forces leave out the grid's response. Adding it, on a finer grid, moved 34 structures' free energies by 0.3 kJ/mol on average (0.4% of a typical barrier), and by at most 3.", "separate_reactants": {"about": "The zero of every level is the cluster alone at 1 mol/L, and the etchant together with its waters at 1 mol/L, each in the continuum. That leaves out the coming together of HF and H₃O⁺ from a dilute bath, whose free energy is +21 kJ/mol by ωB97M-V at 1 mol/L, from three waters round each.", "cluster": {"centre": "Sb5", "centre's_charge": 1.59, "centre's_neighbours": [{"atoms": "Sb5–O4", "group": "O(Sb), which leaves", "length_ang": 2.007, "bond_order": 0.71, "charge": -1.02, "hydrogen_bonds_accepted": 0}, {"atoms": "Sb5–O6", "group": "OH", "length_ang": 2.016, "bond_order": 0.71, "charge": -0.96, "hydrogen_bonds_accepted": 0, "angle_from_the_leaving_atom": 95}, {"atoms": "Sb5–O7", "group": "OH", "length_ang": 2.015, "bond_order": 0.71, "charge": -0.96, "hydrogen_bonds_accepted": 0, "angle_from_the_leaving_atom": 95}], "highest_filled_eV": -9.586, "lowest_empty_eV": 0.542}, "etchant_with_its_waters": {"molecules": "HF + H₃O⁺ + 3 H₂O", "highest_filled_eV": -12.274, "imaginary_modes_counted_as_real_per_cm": ["30i"]}}, "mechanism": "associative: the centre takes a new group, and the bond breaks afterwards", "lowest_path_found": [{"point": "the reactants' complex", "molecules": "Sb₂H₅O₅⁺ + F⁻ + H₃O⁺ + 3 H₂O", "free_energy_at_25_C_kJ_per_mol": {"ωB97M-V": 10.0, "PBE0-D3(BJ)": 0.0, "r²SCAN-D4": 2.3, "LC-ωPBE-D3(BJ)": 7.6, "ωB97M-V in C-PCM": 40.6}, "energy_without_thermal_terms_by_ωB97M-V_kJ_per_mol": -64.5, "centre": "Sb5", "centre's_charge": 1.68, "centre's_neighbours": [{"atoms": "Sb5–O4", "group": "O(Sb), which leaves", "length_ang": 2.008, "bond_order": 0.71, "charge": -0.96, "hydrogen_bonds_accepted": 1}, {"atoms": "Sb5–O6", "group": "OH", "length_ang": 1.978, "bond_order": 0.81, "charge": -0.92, "hydrogen_bonds_accepted": 0, "angle_from_the_leaving_atom": 96}, {"atoms": "Sb5–O7", "group": "OH₂", "length_ang": 2.144, "bond_order": 0.5, "charge": -0.74, "hydrogen_bonds_accepted": 0, "angle_from_the_leaving_atom": 90}]}, {"point": "held point 1", "what": "No lower saddle was found for this part, in which Sb5–F8 forms and H17 moves from F8 to O10. In its place this is the structure relaxed with Sb5–F8 held apart, from which DFT falls to the bonded side when it's let go.", "force_left_on_that_bond_eV_per_ang": 0.05, "free_energy_at_25_C_kJ_per_mol": {"ωB97M-V": 18.2, "PBE0-D3(BJ)": 18.4, "r²SCAN-D4": 23.6, "LC-ωPBE-D3(BJ)": 19.7, "ωB97M-V in C-PCM": 47.7}, "energy_without_thermal_terms_by_ωB97M-V_kJ_per_mol": -48.9, "centre": "Sb5", "centre's_charge": 1.69, "centre's_neighbours": [{"atoms": "Sb5–O4", "group": "O(Sb), which leaves", "length_ang": 1.994, "bond_order": 0.74, "charge": -0.98, "hydrogen_bonds_accepted": 1}, {"atoms": "Sb5–O6", "group": "OH", "length_ang": 1.987, "bond_order": 0.78, "charge": -0.89, "hydrogen_bonds_accepted": 1, "angle_from_the_leaving_atom": 97}, {"atoms": "Sb5–O7", "group": "OH₂", "length_ang": 2.174, "bond_order": 0.47, "charge": -0.72, "hydrogen_bonds_accepted": 0, "angle_from_the_leaving_atom": 89}, {"atoms": "Sb5–F8", "group": "FH", "length_ang": 3.558, "bond_order": 0, "charge": -0.59, "hydrogen_bonds_accepted": 0, "angle_from_the_leaving_atom": 73}]}, {"point": "intermediate 1", "what": "an adduct", "molecules": "Sb₂H₅O₅F + H₃O⁺ + 3 H₂O", "free_energy_at_25_C_kJ_per_mol": {"ωB97M-V": -19.1, "PBE0-D3(BJ)": -19.3, "r²SCAN-D4": -21.5, "LC-ωPBE-D3(BJ)": -16.0, "ωB97M-V in C-PCM": -8.4}, "energy_without_thermal_terms_by_ωB97M-V_kJ_per_mol": -94.5, "centre": "Sb5", "centre's_charge": 1.66, "centre's_neighbours": [{"atoms": "Sb5–O4", "group": "O(Sb), which leaves", "length_ang": 2.021, "bond_order": 0.67, "charge": -0.96, "hydrogen_bonds_accepted": 1}, {"atoms": "Sb5–O6", "group": "OH", "length_ang": 1.99, "bond_order": 0.76, "charge": -0.93, "hydrogen_bonds_accepted": 0, "angle_from_the_leaving_atom": 97}, {"atoms": "Sb5–O7", "group": "OH₂", "length_ang": 2.47, "bond_order": 0.23, "charge": -0.76, "hydrogen_bonds_accepted": 0, "angle_from_the_leaving_atom": 84}, {"atoms": "Sb5–F8", "group": "F", "length_ang": 2.131, "bond_order": 0.39, "charge": -0.64, "hydrogen_bonds_accepted": 2, "angle_from_the_leaving_atom": 87}]}, {"point": "saddle 1", "what": "Between the two ends of its descents, H25 moves from O12 to O4.", "unstable_mode_per_cm": "245i", "that_mode_mostly_changes": ["O12–H25", "O4–H25"], "free_energy_at_25_C_kJ_per_mol": {"ωB97M-V": -15.0, "PBE0-D3(BJ)": -13.8, "r²SCAN-D4": -15.4, "LC-ωPBE-D3(BJ)": -10.8, "ωB97M-V in C-PCM": 7.5}, "energy_without_thermal_terms_by_ωB97M-V_kJ_per_mol": -83.5, "note": "By ωB97M-V, with the thermal terms, it lies under a neighbouring minimum, and so is no barrier from that side.", "centre": "Sb5", "centre's_charge": 1.69, "centre's_neighbours": [{"atoms": "Sb5–O4", "group": "OH(Sb), which leaves", "length_ang": 2.08, "bond_order": 0.57, "charge": -0.86, "hydrogen_bonds_accepted": 0}, {"atoms": "Sb5–O6", "group": "OH", "length_ang": 1.979, "bond_order": 0.79, "charge": -0.92, "hydrogen_bonds_accepted": 0, "angle_from_the_leaving_atom": 96}, {"atoms": "Sb5–O7", "group": "OH₂", "length_ang": 2.426, "bond_order": 0.26, "charge": -0.75, "hydrogen_bonds_accepted": 0, "angle_from_the_leaving_atom": 82}, {"atoms": "Sb5–F8", "group": "F", "length_ang": 2.117, "bond_order": 0.4, "charge": -0.63, "hydrogen_bonds_accepted": 2, "angle_from_the_leaving_atom": 85}], "other_changing_bonds": [{"atoms": "O4–H25", "length_ang": 1.131, "bond_order": 0.51}, {"atoms": "O12–H25", "length_ang": 1.312, "bond_order": 0.33}]}, {"point": "intermediate 2", "what": "an adduct", "molecules": "Sb₂H₆O₅F⁺ + 4 H₂O", "free_energy_at_25_C_kJ_per_mol": {"ωB97M-V": -14.1, "PBE0-D3(BJ)": -10.9, "r²SCAN-D4": -11.5, "LC-ωPBE-D3(BJ)": -8.5, "ωB97M-V in C-PCM": 11.0}, "energy_without_thermal_terms_by_ωB97M-V_kJ_per_mol": -84.8, "centre": "Sb5", "centre's_charge": 1.7, "centre's_neighbours": [{"atoms": "Sb5–O4", "group": "OH(Sb), which leaves", "length_ang": 2.093, "bond_order": 0.55, "charge": -0.84, "hydrogen_bonds_accepted": 0}, {"atoms": "Sb5–O6", "group": "OH", "length_ang": 1.976, "bond_order": 0.79, "charge": -0.92, "hydrogen_bonds_accepted": 0, "angle_from_the_leaving_atom": 95}, {"atoms": "Sb5–O7", "group": "OH₂", "length_ang": 2.421, "bond_order": 0.26, "charge": -0.75, "hydrogen_bonds_accepted": 0, "angle_from_the_leaving_atom": 82}, {"atoms": "Sb5–F8", "group": "F", "length_ang": 2.112, "bond_order": 0.41, "charge": -0.63, "hydrogen_bonds_accepted": 2, "angle_from_the_leaving_atom": 85}]}, {"point": "held point 2", "what": "No lower saddle was found for this part, in which Sb5–O4 breaks. In its place this is the structure relaxed with O4–Sb5 held apart, from which DFT falls to the bonded side when it's let go.", "force_left_on_that_bond_eV_per_ang": 0.03, "free_energy_at_25_C_kJ_per_mol": {"ωB97M-V": -5.7, "PBE0-D3(BJ)": -7.0, "r²SCAN-D4": -7.6, "LC-ωPBE-D3(BJ)": -4.0, "ωB97M-V in C-PCM": 12.8}, "energy_without_thermal_terms_by_ωB97M-V_kJ_per_mol": -71.3, "centre": "Sb5", "centre's_charge": 1.77, "centre's_neighbours": [{"atoms": "Sb5–O4", "group": "OH(Sb), which leaves", "length_ang": 3.649, "bond_order": 0, "charge": -0.88, "hydrogen_bonds_accepted": 1}, {"atoms": "Sb5–O6", "group": "OH", "length_ang": 1.99, "bond_order": 0.75, "charge": -0.86, "hydrogen_bonds_accepted": 2, "angle_from_the_leaving_atom": 69}, {"atoms": "Sb5–O7", "group": "OH₂", "length_ang": 2.081, "bond_order": 0.57, "charge": -0.74, "hydrogen_bonds_accepted": 0, "angle_from_the_leaving_atom": 87}, {"atoms": "Sb5–F8", "group": "F", "length_ang": 1.978, "bond_order": 0.58, "charge": -0.64, "hydrogen_bonds_accepted": 0, "angle_from_the_leaving_atom": 159}]}, {"point": "the products' complex", "molecules": "SbH₅O₃F⁺ + SbH₃O₃ + 3 H₂O", "free_energy_at_25_C_kJ_per_mol": {"ωB97M-V": -18.8, "PBE0-D3(BJ)": -17.1, "r²SCAN-D4": -20.0, "LC-ωPBE-D3(BJ)": -14.2, "ωB97M-V in C-PCM": -13.8}, "energy_without_thermal_terms_by_ωB97M-V_kJ_per_mol": -89.7, "centre": "Sb5", "centre's_charge": 1.72, "centre's_neighbours": [{"atoms": "Sb5–O4", "group": "OH(Sb), which leaves", "length_ang": 4.313, "bond_order": 0, "charge": -0.84, "hydrogen_bonds_accepted": 2}, {"atoms": "Sb5–O6", "group": "OH₂", "length_ang": 2.121, "bond_order": 0.52, "charge": -0.73, "hydrogen_bonds_accepted": 0}, {"atoms": "Sb5–O7", "group": "OH", "length_ang": 1.987, "bond_order": 0.75, "charge": -0.88, "hydrogen_bonds_accepted": 1}, {"atoms": "Sb5–F8", "group": "F", "length_ang": 2.051, "bond_order": 0.47, "charge": -0.67, "hydrogen_bonds_accepted": 1}, {"atoms": "Sb5–O12", "group": "OH₂", "length_ang": 2.424, "bond_order": 0.25, "charge": -0.75, "hydrogen_bonds_accepted": 0}]}], "barrier": {"at_25_C_kJ_per_mol": {"ωB97M-V": 18.2, "PBE0-D3(BJ)": 18.5, "r²SCAN-D4": 23.6, "LC-ωPBE-D3(BJ)": 19.7, "ωB97M-V in C-PCM": 47.7}, "range_over_the_methods_kJ_per_mol": 29.5, "that_range_as_percent_of_ωB97M-V's_barrier": 162, "by_ωB97M-V_it_runs": "from the separate reactants to held point 1", "its_parts_by_ωB97M-V_kJ_per_mol": {"energy_in_a_vacuum": -35.7, "the_continuum": -13.2, "zero_point_energy": 12.8, "thermal_enthalpy": 2.2, "minus_T_times_entropy": 52.1}, "the_same_rise_by_the_structures'_B3LYP-D4_kJ_per_mol": -5.0}, "rates": [{"celsius": 25, "barrier_by_ωB97M-V_kJ_per_mol": 18.2, "log10_of_the_rate_per_second_with_1_mol_per_L_of_etchant_with_its_parts_together": {"ωB97M-V": 9.6, "PBE0-D3(BJ)": 9.6, "r²SCAN-D4": 8.7, "LC-ωPBE-D3(BJ)": 9.3, "ωB97M-V in C-PCM": 4.4}}, {"celsius": 80, "barrier_by_ωB97M-V_kJ_per_mol": 28.5, "log10_of_the_rate_per_second_with_1_mol_per_L_of_etchant_with_its_parts_together": {"ωB97M-V": 8.6, "PBE0-D3(BJ)": 8.6, "r²SCAN-D4": 7.8, "LC-ωPBE-D3(BJ)": 8.4, "ωB97M-V in C-PCM": 4.3}}], "another_path": {"mechanism": "associative: the centre takes a new group, and the bond breaks afterwards", "points": ["the reactants' complex", "held point 1", "intermediate 1", "saddle 1", "intermediate 2", {"point": "saddle 2", "what": "Between the two ends of its descents, H22 moves from O6 to O10.", "unstable_mode_per_cm": "693i", "that_mode_mostly_changes": ["O10–H22", "O6–H22"], "free_energy_at_25_C_kJ_per_mol": {"ωB97M-V": -21.4, "PBE0-D3(BJ)": -21.9, "r²SCAN-D4": -25.8, "LC-ωPBE-D3(BJ)": -17.1, "ωB97M-V in C-PCM": -19.9}, "energy_without_thermal_terms_by_ωB97M-V_kJ_per_mol": -86.5, "note": "By ωB97M-V, with the thermal terms, it lies under a neighbouring minimum, and so is no barrier from that side.", "centre": "Sb5", "centre's_charge": 1.69, "centre's_neighbours": [{"atoms": "Sb5–O4", "group": "OH(Sb), which leaves", "length_ang": 2.38, "bond_order": 0.28, "charge": -0.85, "hydrogen_bonds_accepted": 0}, {"atoms": "Sb5–O6", "group": "OH₂", "length_ang": 2.073, "bond_order": 0.59, "charge": -0.79, "hydrogen_bonds_accepted": 0, "angle_from_the_leaving_atom": 86}, {"atoms": "Sb5–O7", "group": "OH", "length_ang": 2.014, "bond_order": 0.71, "charge": -0.88, "hydrogen_bonds_accepted": 1, "angle_from_the_leaving_atom": 80}, {"atoms": "Sb5–F8", "group": "F", "length_ang": 2.078, "bond_order": 0.45, "charge": -0.66, "hydrogen_bonds_accepted": 1, "angle_from_the_leaving_atom": 165}], "other_changing_bonds": [{"atoms": "O6–H22", "length_ang": 1.2, "bond_order": 0.44}, {"atoms": "O10–H22", "length_ang": 1.223, "bond_order": 0.4}]}, {"point": "intermediate 3", "what": "an adduct", "molecules": "Sb₂H₅O₅F + H₃O⁺ + 3 H₂O", "free_energy_at_25_C_kJ_per_mol": {"ωB97M-V": -16.8, "PBE0-D3(BJ)": -19.6, "r²SCAN-D4": -21.6, "LC-ωPBE-D3(BJ)": -14.2, "ωB97M-V in C-PCM": -15.3}, "energy_without_thermal_terms_by_ωB97M-V_kJ_per_mol": -92.3, "centre": "Sb5", "centre's_charge": 1.69, "centre's_neighbours": [{"atoms": "Sb5–O4", "group": "OH(Sb), which leaves", "length_ang": 2.466, "bond_order": 0.23, "charge": -0.86, "hydrogen_bonds_accepted": 0}, {"atoms": "Sb5–O6", "group": "OH", "length_ang": 2.048, "bond_order": 0.63, "charge": -0.84, "hydrogen_bonds_accepted": 2, "angle_from_the_leaving_atom": 82}, {"atoms": "Sb5–O7", "group": "OH", "length_ang": 2.012, "bond_order": 0.69, "charge": -0.86, "hydrogen_bonds_accepted": 1, "angle_from_the_leaving_atom": 85}, {"atoms": "Sb5–F8", "group": "F", "length_ang": 2.04, "bond_order": 0.48, "charge": -0.69, "hydrogen_bonds_accepted": 0, "angle_from_the_leaving_atom": 165}]}, {"point": "held point 3", "what": "No lower saddle was found for this part, in which Sb5–O4 breaks. In its place this is the structure relaxed with O4–Sb5 held apart, from which DFT falls to the bonded side when it's let go.", "force_left_on_that_bond_eV_per_ang": 0.05, "free_energy_at_25_C_kJ_per_mol": {"ωB97M-V": -7.3, "PBE0-D3(BJ)": -11.1, "r²SCAN-D4": -12.3, "LC-ωPBE-D3(BJ)": -5.8, "ωB97M-V in C-PCM": 1.4}, "energy_without_thermal_terms_by_ωB97M-V_kJ_per_mol": -77.6, "centre": "Sb5", "centre's_charge": 1.74, "centre's_neighbours": [{"atoms": "Sb5–O4", "group": "OH(Sb), which leaves", "length_ang": 3.648, "bond_order": 0, "charge": -0.92, "hydrogen_bonds_accepted": 0}, {"atoms": "Sb5–O6", "group": "OH", "length_ang": 2.03, "bond_order": 0.67, "charge": -0.84, "hydrogen_bonds_accepted": 2, "angle_from_the_leaving_atom": 74}, {"atoms": "Sb5–O7", "group": "OH", "length_ang": 1.996, "bond_order": 0.72, "charge": -0.87, "hydrogen_bonds_accepted": 1, "angle_from_the_leaving_atom": 81}, {"atoms": "Sb5–F8", "group": "F", "length_ang": 1.99, "bond_order": 0.56, "charge": -0.65, "hydrogen_bonds_accepted": 0, "angle_from_the_leaving_atom": 162}]}, "the products' complex"], "barrier_at_25_C_kJ_per_mol": {"ωB97M-V": 18.2, "PBE0-D3(BJ)": 18.5, "r²SCAN-D4": 23.6, "LC-ωPBE-D3(BJ)": 19.7, "ωB97M-V in C-PCM": 47.7}}, "net_reaction": {"about": "That bond's reaction with the neutral reagent, between separate molecules in the continuum with no explicit water, each at 1 mol/L but for water, which is pure. Against eight measured equilibria, ωB97M-V's net reactions are 28 kJ/mol (109%) too favourable for the four in which HF replaces a borate's OH, and 6 (47%) off on average for the rest. Against the NBS tables (Wagman et al., J. Phys. Chem. Ref. Data 11, Suppl. 2, 1982), ωB97M-V in SMD hydrates a lone HF 14 kJ/mol (43%) too weakly, and a water 4 kJ/mol (16%) too strongly, which by itself makes the side with HF too high.", "smiles": "F + [OH][Sb]([OH])[O][Sb]([OH])[OH] >> [OH][Sb]([OH])[F] + [OH][Sb]([OH])[OH]", "free_energy_at_25_C_kJ_per_mol": {"ωB97M-V": -41.8, "PBE0-D3(BJ)": -38.1, "r²SCAN-D4": -45.4, "LC-ωPBE-D3(BJ)": -39.9, "CCSD(T)": -36.3, "ωB97M-V in C-PCM": -29.0}, "energy_without_thermal_terms_by_ωB97M-V_kJ_per_mol": -21.4}, "other_saddles_or_held_points": {"about": "These are the structures' own B3LYP-D4 energies, with no thermal terms, above the reactants' complex. None is on the paths above.", "list": [{"between": ["intermediate 1", "an adduct"], "is_a_saddle": true, "energy_kJ_per_mol": 13.5, "changing_bonds_ang": ["O–H 1.46", "O–H 1.26", "O–H 1.16", "O–H 1.05"]}, {"between": ["the reactants' complex", "an adduct"], "is_a_saddle": true, "energy_kJ_per_mol": 28.9, "changing_bonds_ang": ["Sb–F 3.07"]}, {"between": ["the reactants' complex", "intermediate 2"], "is_a_saddle": true, "energy_kJ_per_mol": 33.8, "changing_bonds_ang": ["Sb–F 3.17", "F–H 1.02", "O–H 1.40"]}, {"between": ["the reactants' complex", "intermediate 3"], "is_a_saddle": true, "energy_kJ_per_mol": 35.5, "changing_bonds_ang": ["Sb–F 3.62", "F–H 1.00", "O–H 1.47"]}]}, "starts_in_the_search": 9705, "doubts": ["Some of these results are doubtful; see the notes after them."], "series": ["M(OH)₂–OM(OH)₂, in which what changes is the element M", "Sb(OH)₂–OSb(OH)₂ with each etchant"], "structures_ang": {"the separate cluster": ["O -0.974 -0.577 1.499", "Sb 0.594 0.703 1.601", "O -0.220 1.801 0.088", "O 1.659 -0.479 0.419", "Sb 1.257 -1.347 -1.345", "O -0.499 -2.141 -0.751", "O 0.483 0.318 -2.175", "H -1.736 -0.275 2.020", "H 0.125 2.710 0.091", "H -0.848 -1.631 0.017", "H 0.157 0.918 -1.462"], "the reactants' complex": ["O -0.719 3.605 1.019", "Sb -0.318 1.779 1.795", "O -1.820 1.017 0.644", "O 1.020 1.292 0.370", "Sb 1.057 1.617 -1.611", "O 0.266 3.429 -1.546", "O -0.870 0.697 -1.804", "F -0.713 -1.713 -1.982", "O 1.800 -2.077 -1.504", "O -1.719 -1.774 0.515", "O 0.302 -2.162 2.212", "O 2.086 -1.031 0.796", "H -0.367 4.322 1.575", "H -2.690 1.391 0.865", "H -0.146 3.616 -0.665", "H -0.809 -0.358 -1.923", "H -1.364 -1.859 -0.402", "H 2.298 -1.596 -2.183", "H -1.379 0.848 -0.952", "H 0.833 -1.955 -1.737", "H -1.843 -0.804 0.623", "H -0.487 -2.095 1.598", "H 1.406 -1.527 1.401", "H 0.447 -3.109 2.359", "H 1.716 -0.089 0.681", "H 2.011 -1.465 -0.144"], "held point 1": ["O 0.133 1.158 1.763", "Sb 0.839 -0.753 1.555", "O -1.057 -1.495 1.538", "O 0.768 -0.676 -0.440", "Sb -0.533 0.164 -1.697", "O -2.165 -0.168 -0.613", "O -0.201 2.068 -0.700", "F -0.632 -3.339 -2.313", "O 3.199 0.438 -1.333", "O -1.436 -3.666 -0.023", "O -2.656 1.706 1.559", "O 2.077 2.907 -1.576", "H 0.677 1.680 2.378", "H -1.431 -1.612 2.429", "H -1.942 -0.675 0.206", "H -0.067 1.871 0.280", "H -0.942 -3.462 -1.370", "H 2.412 -0.043 -0.987", "H 0.679 2.477 -1.031", "H 3.877 0.339 -0.648", "H -1.267 -2.892 0.578", "H -1.006 -4.427 0.398", "H -2.716 1.217 0.716", "H -1.721 1.561 1.809", "H 2.515 3.558 -1.006", "H 2.596 2.065 -1.472"], "intermediate 1": ["O -0.818 3.358 0.740", "Sb -0.476 1.551 1.601", "O -2.191 0.806 0.801", "O 0.540 0.836 0.031", "Sb 0.235 0.840 -1.967", "O -1.739 1.085 -1.914", "O 0.219 3.296 -1.705", "F -0.072 -1.264 -1.823", "O 2.176 -2.562 -1.191", "O -1.647 -1.877 0.343", "O 0.220 -2.190 2.247", "O 2.049 -1.059 0.889", "H -0.553 4.086 1.329", "H -2.978 1.035 1.325", "H -2.074 1.004 -0.991", "H -0.142 3.450 -0.786", "H -1.102 -1.760 -0.464", "H 2.889 -2.371 -1.820", "H 1.125 3.646 -1.695", "H 1.361 -2.171 -1.585", "H -1.956 -0.962 0.539", "H -0.518 -2.147 1.574", "H 1.371 -1.562 1.490", "H 0.359 -3.133 2.429", "H 1.510 -0.265 0.521", "H 2.212 -1.670 0.083"], "saddle 1": ["O -0.549 3.417 0.578", "Sb -0.155 1.693 1.552", "O -1.986 0.972 1.089", "O 0.544 0.781 -0.151", "Sb -0.150 0.647 -2.107", "O -2.045 1.004 -1.663", "O 0.015 3.064 -1.990", "F -0.467 -1.400 -1.672", "O 1.960 -2.598 -1.590", "O -1.579 -1.781 0.813", "O 0.635 -1.919 2.394", "O 2.204 -0.891 0.490", "H -0.087 4.171 0.987", "H -2.677 1.279 1.701", "H -2.190 1.005 -0.686", "H -0.174 3.315 -1.041", "H -1.198 -1.751 -0.090", "H 1.025 -2.318 -1.702", "H 0.924 3.358 -2.169", "H 1.920 -3.537 -1.353", "H -1.841 -0.847 0.973", "H -0.201 -1.939 1.856", "H 1.722 -1.340 1.242", "H 0.787 -2.835 2.672", "H 1.335 0.015 0.107", "H 2.228 -1.566 -0.241"], "intermediate 2": ["O -0.548 3.417 0.589", "Sb -0.162 1.695 1.565", "O -1.986 0.976 1.084", "O 0.540 0.791 -0.155", "Sb -0.159 0.650 -2.123", "O -2.049 1.002 -1.665", "O 0.006 3.062 -1.985", "F -0.460 -1.391 -1.675", "O 1.961 -2.620 -1.609", "O -1.576 -1.780 0.807", "O 0.626 -1.916 2.414", "O 2.244 -0.906 0.500", "H -0.074 4.168 0.988", "H -2.683 1.278 1.693", "H -2.189 1.007 -0.688", "H -0.182 3.311 -1.035", "H -1.193 -1.749 -0.094", "H 1.030 -2.323 -1.705", "H 0.914 3.359 -2.164", "H 1.907 -3.561 -1.379", "H -1.839 -0.847 0.968", "H -0.202 -1.938 1.865", "H 1.753 -1.345 1.245", "H 0.768 -2.830 2.703", "H 1.298 0.067 0.085", "H 2.258 -1.579 -0.227"], "held point 2": ["O -0.708 -0.691 1.344", "Sb -0.540 -2.653 1.035", "O 1.278 -2.368 0.155", "O -1.552 -2.534 -0.718", "Sb 0.259 0.118 -2.451", "O -0.906 0.851 -1.013", "O 1.806 -0.205 -1.096", "F 1.059 1.896 -2.783", "O 0.036 3.133 0.161", "O 2.222 1.559 0.611", "O -3.246 -0.439 -1.105", "O 1.409 0.199 2.811", "H -0.701 -0.148 0.519", "H 1.755 -3.193 -0.035", "H -1.845 0.519 -1.110", "H 1.663 -1.089 -0.593", "H -0.445 3.340 0.976", "H 2.008 1.114 1.474", "H -1.880 -3.408 -0.992", "H -0.442 2.368 -0.239", "H 0.589 -0.121 2.356", "H 1.488 2.215 0.487", "H -3.662 -0.512 -1.978", "H 1.984 0.565 -0.365", "H -2.726 -1.275 -0.990", "H 1.099 0.758 3.540"], "the products' complex": ["O -1.940 -0.214 -1.213", "Sb -0.507 -1.277 -2.204", "O 0.623 -1.565 -0.593", "O 0.431 0.484 -2.610", "Sb 0.240 1.975 1.433", "O -1.456 0.745 1.109", "O 1.522 0.625 0.735", "F 0.331 0.941 3.202", "O -1.435 -1.178 2.808", "O 2.880 1.148 -1.550", "O -0.451 -3.191 1.292", "O -0.145 2.479 -0.907", "H -2.795 -0.678 -1.197", "H 0.879 -0.742 -0.093", "H -1.511 -0.053 1.758", "H 2.065 0.947 -0.034", "H 0.260 -3.721 1.681", "H 0.308 0.754 -3.537", "H -1.045 -1.958 2.329", "H -0.694 -0.774 3.297", "H 2.070 0.907 -2.059", "H 3.046 2.078 -1.766", "H -1.620 0.386 0.161", "H -0.018 -2.649 0.582", "H 0.008 1.733 -1.552", "H -1.046 2.800 -1.072"], "saddle 2": ["O -1.773 0.160 1.373", "Sb -2.385 -1.659 0.805", "O -0.579 -2.321 0.183", "O -2.669 -0.964 -1.107", "Sb -1.273 0.400 -2.469", "O 0.313 -0.586 -1.570", "O -1.551 1.640 -0.905", "F 0.215 1.668 -3.174", "O 0.926 3.131 -1.068", "O 1.804 0.742 -0.199", "O 1.287 -2.610 2.232", "O 0.857 0.170 2.190", "H -1.667 0.762 0.587", "H 0.054 -2.491 0.922", "H 0.005 -1.307 -0.932", "H -0.834 2.303 -0.826", "H 1.345 4.005 -1.077", "H 1.591 1.691 -0.402", "H -3.225 -1.548 -1.652", "H 0.843 2.843 -2.003", "H 1.487 0.566 0.744", "H 1.060 0.086 -0.915", "H 1.042 -3.118 3.022", "H 2.158 -2.949 1.972", "H -0.108 0.169 1.970", "H 1.077 -0.780 2.298"], "intermediate 3": ["O -1.643 -0.404 1.147", "Sb -1.705 -2.326 0.650", "O 0.304 -2.369 0.286", "O -2.093 -1.789 -1.287", "Sb -1.012 -0.087 -2.708", "O -1.463 1.110 -1.109", "O 0.695 -0.698 -1.835", "F 0.139 1.429 -3.442", "O 0.416 2.751 -0.088", "O 2.125 0.868 -0.427", "O 1.975 -0.621 1.623", "O 0.002 0.616 3.049", "H -1.556 0.189 0.353", "H 0.644 -3.279 0.238", "H -2.337 1.525 -1.213", "H 0.556 -1.403 -1.151", "H -0.332 2.241 -0.496", "H 1.528 1.686 -0.266", "H -2.383 -2.540 -1.834", "H 0.551 3.521 -0.662", "H -0.221 0.243 3.915", "H 1.580 0.278 -1.077", "H 1.414 -1.322 1.210", "H 2.123 0.314 0.455", "H 1.356 -0.167 2.249", "H -0.665 0.236 2.421"], "held point 3": ["O -1.654 -0.367 1.032", "Sb -1.610 -2.352 0.891", "O 0.278 -2.283 0.086", "O -2.497 -2.313 -0.916", "Sb -0.740 0.182 -2.916", "O -1.400 1.153 -1.260", "O 0.807 -0.570 -1.903", "F 0.440 1.697 -3.436", "O 0.399 2.731 0.037", "O 2.190 0.929 -0.353", "O 1.961 -0.669 1.592", "O -0.013 0.621 2.958", "H -1.538 0.121 0.178", "H 0.641 -3.174 -0.054", "H -2.287 1.531 -1.394", "H 0.552 -1.267 -1.231", "H -0.321 2.252 -0.450", "H 1.556 1.713 -0.167", "H -2.917 -3.167 -1.117", "H 0.542 3.554 -0.455", "H -0.291 0.254 3.810", "H 1.689 0.370 -1.054", "H 1.403 -1.334 1.120", "H 2.162 0.315 0.496", "H 1.325 -0.217 2.204", "H -0.678 0.290 2.301"]}, "notes_on_the_results": {"doubts": ["The highest point of the climb is held point 1, and no saddle, so the barrier is only a rough one."]}, "run_times": ["search by a learned potential (OrbMol-v2) plus a model of solvation (26 atoms): 559 s on 32 vCPUs (AMD EPYC).", "convergence of saddles, with the descents to their ends, by B3LYP-D4 in C-PCM water, in PySCF, 9 runs (26 atoms): 387 to 1,061 s each on 8 vCPUs (AMD EPYC).", "relaxation of the lowest candidates by B3LYP-D4 in C-PCM water, in PySCF, 6 runs (26 atoms): 66 to 728 s each on 8 vCPUs (AMD EPYC).", "vibrations by B3LYP-D4 in C-PCM water, in PySCF, 10 runs (26 atoms): 494 to 741 s each on 32 vCPUs (AMD EPYC).", "def2-TZVPD single points in PySCF, in four functionals in SMD water, and in ωB97M-V also in C-PCM and a vacuum, 14 runs (26 atoms): 546 to 1,063 s each on 8 vCPUs (AMD EPYC, Intel Xeon).", "search by a learned potential (OrbMol-v2) plus a model of solvation, 2 runs (11 to 15 atoms): 87 to 392 s each on 16 vCPUs (AMD EPYC, Intel Xeon).", "relaxation of the lowest candidates by B3LYP-D4 in C-PCM water, in PySCF, 5 runs (2 to 15 atoms): 12 to 185 s each on 4 vCPUs (AMD EPYC, Intel Xeon).", "vibrations by B3LYP-D4 in C-PCM water, in PySCF (11 atoms): 110 s on 16 vCPUs (AMD EPYC).", "vibrations by B3LYP-D4 in C-PCM water, in PySCF, 4 runs (2 to 15 atoms): 7 to 311 s each on 4 vCPUs (AMD EPYC).", "search by a learned potential (OrbMol-v2) plus a model of solvation, 3 runs (2 to 7 atoms): 11 to 86 s each on 4 vCPUs (AMD EPYC).", "def2-TZVPD single points in PySCF, in four functionals in SMD water, and in ωB97M-V also in C-PCM and a vacuum, 5 runs (2 to 15 atoms): 11 to 237 s each on 4 vCPUs (AMD EPYC)."]}